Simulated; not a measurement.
{"material": "amorphous SiO₂/largely crystalline HfO₂ with an oxide layer of 75% Nd and 25% Sm", "family": "dipole layers between amorphous silica and largely crystalline hafnia", "design": {"dopant": "Sm", "codopant": "Nd", "share": 75}, "added_cations_1e14_per_cm2": {"Nd": 5.44, "Sm": 1.81}, "method": "Learned potentials made this structure. NEP89 quenched the two films, and PET-MAD relaxed them, and then, with every mass set to 25 u, melted the middle of the stack at 5000 K, held it at 3200 K for 4.5 ps, cooled it to 1400 K in 9 ps and then to 100 K, and relaxed it. r²SCAN in our DFT code at 500 eV (PAW, Γ point, dipole correction) then relaxed it for up to 12 steps, towards 0.12 eV/Å. Atoms tagged 0 stayed where the potentials put them, and those tagged 2 moved as one body. The undoped stacks' and crystalline oxides' values were calculated beforehand in our DFT code, with the same PAW files. A threshold shift is the vacuum step of a blank, which is the same stack with a layer of HfO₂, less this stack's. The learned potential is poor for open 4f shells, so it melted La in place of Nd, and only the DFT relaxation tells the two apart. There Nd is trivalent, with its 4f electrons held in the core, so their levels are left out of the gap. The learned potential is poor for open 4f shells, so it melted Y in place of Sm, and only the DFT relaxation tells the two apart. There Sm is trivalent, with its 4f electrons held in the core, so their levels are left out of the gap.", "check_against_measurements": "This method missed its check: for six elements, differences between mean shifts were 0.32 V off, where 0.25 was allowed and predicting no change gives 0.44. That supports a large change's direction, and not its size. The other quantities are unchecked. No measured shift was compared for Nd. No measured shift was compared for Sm.", "limits": "There is no silicon channel, gate metal or fixed charge, and the layer was put at the interface by hand. The potentials have no explicit long-range electrostatics. PET-MAD's energies favour large dipoles more than r²SCAN's do, so it probably exaggerates differences between layers. The slab's free faces can set its gap. The melt's height is fixed by an assumed volume for each oxide, which the added thickness mostly repeats.", "note": "This is one small glass. Its step scatters from glass to glass by 0.6 to 1.2 V, depending on the layer, so only the mean of many is a prediction. A state's shares are as our DFT code divides it among the atoms, and another division would give other shares.", "caution": "Some of these results are doubtful; see the notes after them.", "zero_of_the_shifts": "The blank only adds HfO₂ to HfO₂, which should shift nothing, yet its vacuum step lies 0.26 ± 0.05 V from that of the stack with no layer, for an unknown cause. So the zero of these shifts is unsure by about that much, and those from the blank were mostly more negative than the measured ones.", "threshold_shift_of_all_cells_V": {"mean": -0.48, "standard_error": 0.07, "cells": 128, "mean_from_the_stack_with_no_layer": -0.215}, "r2SCAN": {"vacuum_step_hafnia_less_silica_eV": -0.805, "slab_gap_eV": 4.472, "highest_filled_state_shares": {"Si": 0.0, "O": 0.96, "Hf": 0.04, "Nd": 0.0, "Sm": 0.0}, "lowest_empty_state_shares": {"Si": 0.02, "O": 0.44, "Hf": 0.38, "Nd": 0.16, "Sm": 0.0}, "threshold_shift_V": -0.674, "largest_force_left_eV_per_angstrom": 1.069, "dopants": {"Nd": {"effective_coordination_number": 5.74, "oxygen_bond_angstrom": 2.406, "share_of_its_oxygens_on_Si": 0.38, "share_of_its_oxygens_on_Hf": 0.69}, "Sm": {"effective_coordination_number": 5.63, "oxygen_bond_angstrom": 2.324, "share_of_its_oxygens_on_Si": 0.5, "share_of_its_oxygens_on_Hf": 0.64}}, "Si_O_Si_bridges": 41, "oxygens_on_one_Si": 14, "O_O_bonds": 0}, "structure_from_the_learned_potentials": {"cell_angstrom": [10.5, 10.5, 29.0], "elements": "Si O Si O O O O O O Si O O Si O O O Si O O O Si O O O Si O O O O O Si O Si Si Si Si Si Si O O O O O Si Si O O O Si O O Si O Si Si O O Si O Si O O O O Si O O O O O Si O O Hf O O O O O O O O Hf Hf O Hf O O Hf O O O O O O O O O Hf Hf Hf Hf Hf Hf Hf O Hf O O O O O Hf Hf Hf Hf O O O Hf O O O Hf O O O Hf O O O O O Hf Hf O O O O Hf O Hf O O Nd O O Sm O O Nd O Nd O O Nd Nd O O O Sm Nd O O", "tags": "00101001100001000111111100000101000011100011011011010110011001000110111021122122111211212121211222121211122111121121221122221122221212211212122111111111111111111111", "positions_angstrom": [[4.132, 8.754, 5.715], [2.688, 8.373, 5.013], [1.883, 6.547, 14.374], [7.721, 10.191, 6.076], [3.984, 0.647, 12.834], [3.812, 10.216, 6.322], [1.936, 1.716, 5.833], [4.137, 2.794, 9.836], [2.707, 9.214, 11.428], [5.612, 3.394, 6.426], [0.353, 2.418, 7.923], [10.269, 0.332, 6.429], [8.254, 7.881, 8.25], [9.103, 3.094, 12.714], [8.756, 3.938, 7.685], [3.432, 5.638, 8.133], [9.342, 2.672, 8.516], [2.42, 1.273, 10.916], [1.601, 6.342, 9.989], [6.245, 2.803, 10.99], [4.035, 8.949, 10.514], [7.836, 7.252, 9.661], [8.079, 3.546, 18.197], [0.55, 4.356, 11.497], [0.407, 1.832, 6.384], [3.043, 1.366, 8.102], [9.001, 9.326, 8.233], [4.945, 4.82, 6.003], [0.233, 7.231, 5.334], [2.384, 8.117, 14.496], [9.237, 6.753, 5.773], [3.607, 7.941, 9.358], [8.638, 3.799, 6.058], [2.546, 6.866, 8.758], [3.883, 5.871, 6.578], [1.753, 7.31, 5.86], [1.742, 5.501, 11.414], [8.163, 3.93, 16.579], [4.398, 10.439, 9.868], [9.83, 2.774, 5.557], [2.514, 5.866, 5.683], [5.71, 3.415, 8.031], [8.608, 5.094, 10.901], [1.679, 9.562, 14.72], [7.04, 8.724, 5.857], [6.12, 5.147, 9.921], [6.665, 9.133, 13.478], [8.46, 1.379, 8.038], [5.7, 3.548, 9.672], [0.294, 9.388, 15.567], [4.424, 7.41, 6.603], [6.051, 7.812, 12.753], [5.634, 8.903, 5.052], [7.331, 6.025, 10.614], [9.498, 3.839, 11.335], [9.16, 6.843, 7.396], [8.917, 5.226, 5.345], [3.508, 1.292, 9.622], [5.163, 8.343, 11.465], [3.354, 1.25, 6.534], [6.888, 8.104, 7.378], [9.396, 2.784, 10.1], [7.098, 3.296, 5.761], [4.581, 2.198, 6.022], [8.854, 0.055, 7.188], [1.429, 10.421, 13.302], [7.016, 6.693, 12.054], [1.863, 7.658, 7.48], [0.078, 8.576, 20.181], [3.182, 4.852, 11.536], [2.602, 0.139, 12.162], [8.114, 7.74, 5.11], [9.187, 1.658, 23.933], [9.742, 0.361, 16.529], [0.58, 1.824, 16.706], [6.378, 1.656, 23.983], [9.188, 5.16, 23.93], [8.02, 8.894, 20.19], [1.448, 3.407, 22.171], [3.943, 8.656, 23.934], [5.456, 10.096, 17.974], [2.842, 5.228, 20.268], [1.539, 8.653, 18.779], [10.482, 10.405, 23.56], [2.793, 1.626, 20.331], [4.068, 3.522, 19.784], [3.938, 1.663, 23.929], [7.298, 8.523, 16.518], [7.815, 1.658, 22.46], [0.289, 10.25, 18.289], [3.979, 6.906, 21.974], [9.175, 1.146, 14.808], [9.194, 8.659, 23.934], [7.273, 5.319, 16.5], [9.656, 4.297, 16.141], [3.935, 5.16, 23.934], [6.377, 5.156, 23.984], [3.973, 3.414, 21.974], [6.69, 5.302, 18.756], [5.232, 6.907, 23.56], [6.773, 8.657, 18.556], [2.567, 5.158, 22.458], [9.253, 3.361, 19.921], [9.597, 6.78, 19.833], [4.122, 6.916, 19.855], [6.698, 3.407, 22.17], [10.485, 6.907, 23.555], [4.207, 2.621, 16.367], [5.188, 1.728, 19.538], [0.075, 1.853, 19.692], [2.797, 10.336, 18.411], [9.224, 3.406, 21.976], [3.849, 1.533, 14.834], [1.668, 1.534, 18.534], [7.815, 5.158, 22.46], [4.278, 10.435, 19.821], [9.227, 10.406, 21.976], [1.128, 5.158, 23.981], [8.072, 5.128, 20.35], [9.327, 10.47, 19.835], [1.128, 1.656, 23.987], [6.384, 8.659, 23.985], [6.701, 10.406, 22.168], [5.228, 3.408, 23.558], [5.573, 6.948, 18.249], [8.141, 1.634, 20.365], [6.703, 6.908, 22.173], [5.235, 10.406, 23.558], [1.451, 10.408, 22.172], [3.978, 10.404, 21.977], [2.794, 8.61, 20.362], [9.228, 6.909, 21.974], [2.852, 10.375, 15.494], [2.57, 8.658, 22.46], [2.564, 1.658, 22.46], [5.361, 3.952, 18.075], [5.345, 5.228, 20.226], [1.454, 6.909, 22.166], [8.282, 0.179, 17.994], [10.478, 3.406, 23.56], [5.322, 8.672, 20.084], [7.82, 8.658, 22.461], [1.135, 8.656, 23.983], [5.246, 2.964, 13.845], [9.037, 7.057, 16.179], [2.936, 5.578, 15.165], [8.145, 6.899, 18.476], [6.028, 1.713, 17.453], [2.549, 3.325, 18.368], [0.178, 7.227, 17.996], [1.561, 5.303, 17.547], [0.531, 6.339, 15.228], [0.242, 2.926, 14.393], [2.451, 2.659, 13.851], [5.694, 0.626, 15.279], [5.079, 4.67, 15.433], [7.156, 1.437, 13.601], [10.476, 4.967, 19.429], [1.535, 6.364, 12.792], [7.29, 2.82, 15.82], [3.962, 3.012, 12.09], [5.245, 8.874, 15.505], [5.32, 7.016, 13.991], [2.84, 7.145, 18.214]]}, "structure_after_r2SCAN": {"cell_angstrom": [10.5, 10.5, 29.0], "elements": "Si O Si O O O O O O Si O O Si O O O Si O O O Si O O O Si O O O O O Si O Si Si Si Si Si Si O O O O O Si Si O O O Si O O Si O Si Si O O Si O Si O O O O Si O O O O O Si O O Hf O O O O O O O O Hf Hf O Hf O O Hf O O O O O O O O O Hf Hf Hf Hf Hf Hf Hf O Hf O O O O O Hf Hf Hf Hf O O O Hf O O O Hf O O O Hf O O O O O Hf Hf O O O O Hf O Hf O O Nd O O Sm O O Nd O Nd O O Nd Nd O O O Sm Nd O O", "tags": "00101001100001000111111100000101000011100011011011010110011001000110111021122122111211212121211222121211122111121121221122221122221212211212122111111111111111111111", "positions_angstrom": [[4.132, 8.754, 5.715], [2.688, 8.373, 5.013], [1.417, 7.165, 14.117], [7.721, 10.191, 6.076], [3.653, 0.984, 12.614], [3.812, 10.216, 6.322], [1.936, 1.716, 5.833], [4.306, 2.717, 9.969], [2.684, 9.298, 11.355], [5.612, 3.394, 6.426], [0.353, 2.418, 7.923], [10.269, 0.332, 6.429], [8.254, 7.881, 8.25], [8.88, 3.678, 12.553], [8.756, 3.938, 7.685], [3.432, 5.638, 8.133], [9.342, 2.672, 8.516], [2.231, 1.288, 10.589], [1.325, 6.562, 9.797], [6.737, 2.731, 10.718], [4.056, 8.97, 10.529], [7.656, 7.378, 9.651], [7.563, 4.663, 17.62], [0.558, 4.58, 11.406], [0.407, 1.832, 6.384], [3.043, 1.366, 8.102], [9.001, 9.326, 8.233], [4.945, 4.82, 6.003], [0.233, 7.231, 5.334], [2.082, 8.646, 14.219], [9.237, 6.753, 5.773], [3.654, 7.848, 9.45], [8.638, 3.799, 6.058], [2.546, 6.866, 8.758], [3.883, 5.871, 6.578], [1.753, 7.31, 5.86], [1.454, 6.007, 11.326], [7.641, 5.026, 15.986], [4.427, 10.424, 9.82], [9.83, 2.774, 5.557], [2.514, 5.866, 5.683], [5.71, 3.415, 8.031], [8.666, 5.324, 10.512], [1.345, 10.091, 14.436], [7.04, 8.724, 5.857], [6.035, 5.111, 9.911], [7.007, 8.656, 13.659], [8.46, 1.379, 8.038], [5.824, 3.479, 9.66], [-0.104, 10.1, 15.191], [4.424, 7.41, 6.603], [5.981, 7.738, 12.746], [5.634, 8.903, 5.052], [7.224, 6.063, 10.51], [9.477, 4.1, 11.14], [9.16, 6.843, 7.396], [8.917, 5.226, 5.345], [3.572, 1.28, 9.592], [5.23, 8.547, 11.537], [3.354, 1.25, 6.534], [6.888, 8.104, 7.378], [9.526, 2.882, 10.083], [7.098, 3.296, 5.761], [4.581, 2.198, 6.022], [8.854, 0.055, 7.188], [1.114, 10.7, 12.91], [6.789, 6.523, 11.994], [1.863, 7.658, 7.48], [-0.251, 9.698, 19.774], [2.964, 5.598, 11.528], [2.393, 0.274, 11.924], [8.114, 7.74, 5.11], [8.762, 2.845, 23.396], [9.11, 0.967, 16.091], [0.013, 2.578, 16.232], [5.953, 2.843, 23.447], [8.763, 6.347, 23.394], [7.712, 9.96, 19.735], [1.023, 4.594, 21.635], [3.518, 9.844, 23.398], [5.039, 11.164, 17.505], [2.4, 6.385, 19.675], [1.102, 9.788, 18.295], [10.057, 11.592, 23.023], [2.339, 2.837, 19.779], [3.576, 4.655, 19.21], [3.513, 2.85, 23.392], [7.418, 9.966, 16.107], [7.39, 2.844, 21.924], [-0.207, 11.303, 17.86], [3.554, 8.093, 21.438], [8.579, 1.976, 14.546], [8.769, 9.846, 23.397], [6.796, 6.434, 15.919], [9.15, 5.26, 15.567], [3.51, 6.347, 23.398], [5.952, 6.343, 23.448], [3.548, 4.601, 21.438], [6.235, 6.484, 18.134], [4.807, 8.094, 23.023], [6.494, 9.854, 18.134], [2.142, 6.345, 21.922], [8.775, 4.553, 19.379], [9.141, 7.995, 19.306], [3.747, 8.122, 19.303], [6.273, 4.594, 21.634], [10.06, 8.094, 23.019], [3.906, 3.147, 16.034], [4.762, 2.88, 19.12], [-0.384, 3.035, 19.131], [2.335, 11.487, 17.927], [8.799, 4.593, 21.44], [3.571, 1.989, 14.542], [1.191, 2.652, 17.943], [7.39, 6.344, 21.923], [3.845, 11.565, 19.291], [8.802, 11.593, 21.439], [0.703, 6.345, 23.445], [7.586, 6.283, 19.786], [8.959, 11.682, 19.389], [0.703, 2.843, 23.451], [5.959, 9.846, 23.449], [6.276, 11.593, 21.631], [4.802, 4.594, 23.021], [5.206, 8.224, 17.557], [7.693, 2.829, 19.844], [6.278, 8.095, 21.637], [4.81, 11.592, 23.022], [1.026, 11.595, 21.635], [3.553, 11.591, 21.44], [2.445, 9.799, 19.834], [8.803, 8.096, 21.437], [2.512, 10.893, 15.217], [2.145, 9.845, 21.923], [2.139, 2.845, 21.924], [4.832, 5.12, 17.464], [4.904, 6.437, 19.595], [1.029, 8.096, 21.629], [7.771, 1.288, 17.712], [10.053, 4.593, 23.024], [4.991, 9.809, 19.609], [7.395, 9.844, 21.924], [0.71, 9.843, 23.446], [4.63, 3.565, 13.339], [8.592, 8.05, 15.551], [2.292, 6.01, 14.849], [7.693, 8.031, 17.91], [5.84, 2.753, 17.152], [2.089, 4.428, 17.738], [-0.275, 8.391, 17.566], [1.118, 6.487, 17.255], [0.135, 7.237, 15.048], [-0.144, 3.658, 14.338], [1.936, 2.977, 13.71], [5.47, 1.184, 14.609], [4.516, 5.287, 15.007], [6.782, 2.553, 13.1], [10.009, 6.127, 18.934], [0.931, 6.896, 12.567], [6.711, 3.969, 15.2], [2.983, 3.463, 11.842], [5.285, 9.487, 15.152], [4.918, 7.28, 13.842], [2.446, 8.305, 17.708]]}, "notes_on_the_results": {"known_limit": "Where our DFT code holds a lanthanide's 4f shell in the core, it uses pslibrary's PAW files with an added f projector. That projector was set by agreement with VASP, so a repeat in VASP isn't wholly independent. "}, "run_times": ["melt and quench of 2 cells with the learned potential PET-MAD, 64 runs (164 atoms): 2,916 to 4,838 s each on 4 vCPUs (AMD EPYC, Intel Xeon).", "r²SCAN relaxation in our DFT code, 128 runs (164 atoms): 154 to 1,115 s each on 16 vCPUs (AMD EPYC, Intel Xeon).", "HSE06 single point in our DFT code, 4 runs (164 atoms): 474 to 1,267 s each on 16 vCPUs (AMD EPYC, Intel Xeon)."]}